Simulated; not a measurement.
{"title": "HF breaking the Ge–Ge back bond of (*Ge)₃Ge(NH₂), on Ge(111), with one H on each top Ge atom", "sort": "cleavage of a back bond", "process": "chemical etching, by neutral molecules or atoms in a vacuum, with no ions, light or solvent", "equation": "(*Ge)₃Ge(NH₂) + HF(g) → (*Ge)₂GeF(NH₂) + *GeH", "notation": "A star marks an atom that is bound to the rest of the solid, a dot a dangling bond, and (g) one molecule or atom in the gas.", "surface": "Ge(111), with one H on each top Ge atom. On the reacting Ge atom, NH₂ took the place of H.", "molecules": ["HF, hydrogen fluoride"], "series": [{"series": "A molecule breaks one of a surface atom's bonds (the proton's relay: none; the surface: Ge(111), with one H on each top Ge atom; the site: 1; the bond: to *Ge (a back bond); the atom's end groups: (NH₂); the atom's bonds to the solid: 3)", "what_changes": "the etchant", "here": "HF"}, {"series": "A molecule breaks one of a surface atom's bonds (the etchant: HF; the proton's relay: none; the surface: Ge(111), with one H on each top Ge atom; the site: 1; the bond: to *Ge (a back bond); the atom's bonds to the solid: 3)", "what_changes": "the atom's end groups", "here": "(NH₂)"}, {"series": "A molecule breaks one of a surface atom's bonds (the etchant: HF; the proton's relay: none; the atom's end groups: (NH₂); the atom's bonds to the solid: 3; the kind of bond: one to the solid)", "what_changes": "the surface and its site, and where an atom has unlike bonds the one that breaks", "here": "Ge(111), with one H on each top Ge atom; site 1; (*Ge)₃Ge(NH₂); bond to *Ge (a back bond)"}], "method": {"slab": "The slab was cut from the bulk crystal, with 3 bilayers and an H-capped back. The lowest bilayer and its H are held. For this record DFT relaxed all but the 27 held atoms of the slab's 74 (Ge₅₄NH₁₉), in a periodic cell of 12.00 by 12.00 Å at 120° (1.25 nm²) that is 25 Å high.", "dft": "Plane-wave PAW DFT, with a cutoff of 570 eV (around which the plane waves fade out), a 2×2 mesh of k-points shifted from Γ by 0.5 and 0.5 of a step, Gaussian smearing of 0.01 eV and a dipole correction. Each gas is one molecule in a box, at the same cutoff. Structures were converged on r²SCAN+rVV10's own forces, to 0.03 eV/Å unless a doubt says otherwise, by our optimiser, in which a learned potential only chooses the next point. Each energy is then a single point with a search for lower electronic states, magnetic ones included. The values in HSE06-D3(BJ), rev-vdW-DF2, RPBE and ωB97M-V are such single points on r²SCAN+rVV10's structures, and not those methods' own minima or saddles. RPBE has no dispersion term, so can put a state that dispersion binds, as it does a large adsorbed molecule, far too high.", "search": "Paths were searched with the potential PET-MAD (PET-MAD-S 1.6, learned from r²SCAN without spin), with D3(BJ) added. From 3 choices of reacting atoms it relaxed 105 poses with the bonds half made, tried to climb from 11 of them to saddles, and drove the bonds from 26 other starts, and found 6 paths, repeats included. 3 of the lowest paths were then tried in DFT. The record gives one that runs downhill from the gas if there is one, and otherwise the lowest, preferring those without side reactions. Each saddle has a negative curvature in DFT, and was followed down on both sides. A lower path, or another reaction altogether, may exist. Any barrier between the gas and the path's start wasn't searched for in DFT. Beside those counts, a second search from 28 new starts, with another learned potential, offered DFT two further paths. The path that is given came from it. Adsorbed forms were then sought again, by 114 relaxations on PET-MAD, this time also keeping those in which a proton passes to a base. Some began on the nearby NH₂ groups, which was only tried for hydrogen halides. DFT relaxed none of the new forms.", "zero_point_terms": "They are harmonic, from the vibrations of 14 atoms at and around the reacting bonds, with all the others held.", "warnings": "The optimiser's points go through the program's interface for dynamics, which can warn of a trajectory's energy whenever the search jumps to an unrelated structure. A real change of electronic state at a given structure shows against its single point, and is then listed as a doubt."}, "known_errors": ["Where 17 saddles from the same search were set against experiments, mostly for small molecules on silicon and metals, r²SCAN+rVV10's energy from the gas was off by 0.38 eV on average (70% of their mean size), and too low in 16. Against seven measured activation energies of eliminations from silanes, halodisilanes and germanes in the gas, r²SCAN+rVV10 with zero-point terms was off by 0.18 eV on average (8%), and missed our mark on the changes between like reactions (0.28 eV off, or about 100% of their mean size). On those molecules ωB97M-V (7%) and CCSD(T) (5%) met our marks. The highest step of one atom's removal didn't predict the measured activation energies of eight whole etches of Si and SiO₂, and missed our mark. Three of those, all by halogens or their atoms, had a stage for which no path to a stable product was found, and the other five were off by 0.8 eV on average (about 80%).", "In a random 44 steps with a whole barrier, a harder search from another seed moved that by a mean 0.04 eV (3%), and lowered no highest saddle by over 0.05 eV, but in two it found only a barrier 0.3 or 0.5 eV (5 or 48%) higher. Of eight with a partial or stray path, it lowered one by 1.05 eV (75% of those barriers' mean). Of 11 with no barrier, it gave a saddle in one. ", "Energies are electronic ones, extrapolated to no smearing, with no zero-point, thermal or entropy terms and no spin–orbit coupling. They hold for this slab and coverage, and the slab's size wasn't varied for this case.", "A lower adsorbed form may still lie nearby. "], "doubts": ["Some of these results are doubtful; see the notes after them."], "reacting_bonds": {"mechanism_searched": "The reacting Ge atom gains F, and the Ge atom from which it parts gains H.", "site_and_mechanism": "directly", "bonds_to_form": ["Ge46–F75", "Ge40–H76"], "bonds_to_break": ["F75–H76", "Ge46–Ge40"]}, "outcome": "One saddle was found on the path.", "values": [{"quantity": "barrier", "definition": "The energy of the saddle less that of the adsorbed complex. The path itself starts 0.42 eV above the latter, and no barrier between those two was calculated.", "eV": {"r²SCAN+rVV10": 2.32, "HSE06-D3(BJ)": 2.52, "rev-vdW-DF2": 2.27, "RPBE": 2.43, "ωB97M-V": 2.48}, "agreement": "The slab's 4 methods with dispersion span 0.25 eV, or 11% of r²SCAN+rVV10's value.", "zero_point_term_to_add_eV": {"r²SCAN+rVV10": -0.17}}, {"quantity": "saddle's energy from the gas", "definition": "The energy of the saddle less that of the reactants apart. It's negative where the saddle lies below the gas's level.", "eV": {"r²SCAN+rVV10": 1.64, "HSE06-D3(BJ)": 1.9, "rev-vdW-DF2": 1.63, "RPBE": 2.07, "ωB97M-V": 1.88}, "agreement": "The slab's 4 methods with dispersion agree on the sign, and span 0.27 eV, or 16% of r²SCAN+rVV10's value. RPBE, without dispersion, has the same sign as r²SCAN+rVV10.", "zero_point_term_to_add_eV": {"r²SCAN+rVV10": -0.07}}, {"quantity": "reverse barrier", "definition": "The energy of the saddle less that of the path's end.", "eV": {"r²SCAN+rVV10": 1.26, "HSE06-D3(BJ)": 1.3, "rev-vdW-DF2": 1.15, "RPBE": 1.2, "ωB97M-V": 1.49}, "agreement": "The slab's 4 methods with dispersion span 0.34 eV, or 27% of r²SCAN+rVV10's value.", "zero_point_term_to_add_eV": {"r²SCAN+rVV10": -0.08}}, {"quantity": "adsorption energy", "definition": "The energy of the adsorbed complex less that of the reactants apart. It's negative where the gas binds, before it reacts. Only places near the reacting sites were searched.", "eV": {"r²SCAN+rVV10": -0.67, "HSE06-D3(BJ)": -0.63, "rev-vdW-DF2": -0.64, "RPBE": -0.36, "ωB97M-V": -0.6}, "agreement": "The slab's 4 methods with dispersion agree on the sign, and span 0.07 eV, or 10% of r²SCAN+rVV10's value. RPBE, without dispersion, has the same sign as r²SCAN+rVV10.", "zero_point_term_to_add_eV": {"r²SCAN+rVV10": 0.1}}, {"quantity": "reaction energy", "definition": "The energy of the path's end less that of the reactants apart. It's negative where the step releases energy. The product is the minimum in which this path ends, and may not be the lowest.", "eV": {"r²SCAN+rVV10": 0.38, "HSE06-D3(BJ)": 0.6, "rev-vdW-DF2": 0.48, "RPBE": 0.87, "ωB97M-V": 0.39}, "agreement": "The slab's 4 methods with dispersion agree on the sign, and span 0.22 eV, or 58% of r²SCAN+rVV10's value. RPBE, without dispersion, has the same sign as r²SCAN+rVV10.", "zero_point_term_to_add_eV": {"r²SCAN+rVV10": 0.01}}, {"quantity": "reaction energy to the lowest product found", "definition": "The same equation's energy, to the lowest product found, which was built from another form of it by exchanging the places of unlike groups on one or two atoms, and relaxed by DFT. No path to that product was calculated. This case's series take this value. Its route or site: directly. In it Ge40 is bonded to H76, Ge31, Ge49 and Ge50; Ge46 is bonded to F75, N72, Ge39 and Ge37; F75 is bonded to Ge46; H76 is bonded to Ge40.", "eV": {"r²SCAN+rVV10": 0.21, "HSE06-D3(BJ)": 0.45, "rev-vdW-DF2": 0.34, "RPBE": 0.75, "ωB97M-V": 0.29}, "agreement": "The slab's 4 methods with dispersion agree on the sign, and span 0.24 eV, or 114% of r²SCAN+rVV10's value. RPBE, without dispersion, has the same sign as r²SCAN+rVV10."}], "rate_constants": {"about": "log₁₀ of rates in s⁻¹ over one saddle at one site, by harmonic transition-state theory. Each takes its method's energies, and r²SCAN+rVV10's quantum vibrations of the atoms that the zero-point terms cover, with those under 50 cm⁻¹ raised to that. The spread is that of the methods with dispersion. It isn't the whole error, since tunnelling, other paths, anharmonic motion and the other atoms' entropy are left out. None is given where a barrier is too low for the theory, or from a molecule that the method binds by under 3kT. They haven't been checked against measurements, and aren't rates of growth or etching.", "tables": [{"of": "From the gas over the saddle. It's for a free site and an ideal gas at 1 Torr, and holds while adsorbed molecules mostly desorb again. None is given where they would mostly fill the site.", "rates": [{"celsius": 25, "log10_per_second": {"r²SCAN+rVV10": null, "HSE06-D3(BJ)": -27.8, "rev-vdW-DF2": -23.3, "RPBE": -30.7, "ωB97M-V": -27.5}}, {"celsius": 250, "log10_per_second": {"r²SCAN+rVV10": -12.2, "HSE06-D3(BJ)": -14.7, "rev-vdW-DF2": -12.1, "RPBE": -16.3, "ωB97M-V": -14.5}, "spread_in_decades": 2.6}, {"celsius": 600, "log10_per_second": {"r²SCAN+rVV10": -6.1, "HSE06-D3(BJ)": -7.6, "rev-vdW-DF2": -6.0, "RPBE": -8.6, "ωB97M-V": -7.4}, "spread_in_decades": 1.6}]}, {"of": "From the adsorbed complex over the saddle. The molecule can desorb instead, so this doesn't rank gases by how readily they react.", "rates": [{"celsius": 25, "log10_per_second": {"r²SCAN+rVV10": -23.9, "HSE06-D3(BJ)": -27.5, "rev-vdW-DF2": -23.1, "RPBE": -25.9, "ωB97M-V": -26.7}, "spread_in_decades": 4.4}, {"celsius": 250, "log10_per_second": {"r²SCAN+rVV10": -8.1, "HSE06-D3(BJ)": -10.1, "rev-vdW-DF2": -7.6, "RPBE": -9.3, "ωB97M-V": -9.7}, "spread_in_decades": 2.5}, {"celsius": 600, "log10_per_second": {"r²SCAN+rVV10": 0.4, "HSE06-D3(BJ)": -0.8, "rev-vdW-DF2": 0.7, "RPBE": -0.3, "ωB97M-V": -0.6}, "spread_in_decades": 1.5}]}, {"of": "Backwards from the path's end over the saddle.", "rates": [{"celsius": 25, "log10_per_second": {"r²SCAN+rVV10": -7.2, "HSE06-D3(BJ)": -7.9, "rev-vdW-DF2": -5.4, "RPBE": -6.1, "ωB97M-V": -11.0}, "spread_in_decades": 5.6}, {"celsius": 250, "log10_per_second": {"r²SCAN+rVV10": 1.5, "HSE06-D3(BJ)": 1.1, "rev-vdW-DF2": 2.5, "RPBE": 2.1, "ωB97M-V": -0.7}, "spread_in_decades": 3.2}, {"celsius": 600, "log10_per_second": {"r²SCAN+rVV10": 6.2, "HSE06-D3(BJ)": 6.0, "rev-vdW-DF2": 6.8, "RPBE": 6.5, "ωB97M-V": 4.9}, "spread_in_decades": 1.9}]}]}, "states": {"about": "All of these are r²SCAN+rVV10's, unless a key names another method. An atom's number is its place in the cell, and a bonded neighbour is any atom within about 1.3 times the sum of the covalent radii, which at a saddle can be a mere contact. Energies count from the surface before the step, with any arriving gas far away. An imaginary wavenumber is from DFT's curvature along a direction that the optimiser's model gave, so its size is a lower limit. Stiff vibrations are the harmonic ones above 1300 cm⁻¹, of the atoms around the reacting bonds alone. Bader's charges are left out where their basins were doubtful, and on a slab with covalent bonds between like atoms, where their signs can mislead. Löwdin's are on another scale, and are too positive by the electrons that their orbitals miss, as their mean shows. A slab's gap and edges are those of the whole thin slab at its k-points, surface states and underside included, so they aren't the material's own. Those points omit Γ, so they can overstate even the slab's gap, and serve only to compare states. Where a molecule has no bound empty level, its LUMO is a state of its box. The dipole is the whole cell's, and is positive where its positive end is on top.", "in_order": [{"state": "the surface before the step", "is": "a minimum", "lengths_Å": {"Ge46–Ge40": 2.45}, "stiff_vibrations_per_cm": [1562, 2025, 2030, 3482, 3573], "bonded_neighbours_Å": {"Ge40": "Ge50 2.44, Ge49 2.44, Ge31 2.44, Ge46 2.45", "Ge46": "N72 1.86, Ge39 2.44, Ge37 2.44, Ge40 2.45"}, "loewdin_charges_e": {"Ge40": -0.02, "Ge46": 0.42, "mean of all atoms": 0.03}, "gap_eV": {"r²SCAN+rVV10": 1.48, "HSE06-D3(BJ)": 1.82}, "band_edges_from_the_vacuum_eV": {"r²SCAN+rVV10": {"highest_filled": -4.57, "lowest_empty": -3.09}, "HSE06-D3(BJ)": {"highest_filled": -4.75, "lowest_empty": -2.93}}, "dipole_e_Å": 0.08}, {"state": "the arriving gas", "is": "a molecule of HF", "lengths_Å": {"F75–H76": 0.92}, "stiff_vibrations_per_cm": [4095], "bonded_neighbours_Å": {"F75": "H76 0.92", "H76": "F75 0.92"}, "loewdin_charges_e": {"F75": -0.46, "H76": 0.53, "mean of all atoms": 0.04}, "homo_lumo_gap_eV": {"r²SCAN+rVV10": 9.73, "HSE06-D3(BJ)": 10.74}}, {"state": "the adsorbed complex", "is": "a minimum off the path, the lowest that was found with the gas whole, which may lie at another site", "energy_eV": -0.67, "lengths_Å": {"F75–H76": 0.99, "H76–N72": 1.53, "F75–N72": 2.52}, "stiff_vibrations_per_cm": [1563, 2028, 2099, 2593, 3466, 3551], "bonded_neighbours_Å": {"N72": "H74 1.02, H73 1.02, Ge46 1.91", "F75": "H76 0.99", "H76": "F75 0.99"}, "loewdin_charges_e": {"N72": -0.75, "F75": -0.53, "H76": 0.42, "mean of all atoms": 0.03}, "gap_eV": {"r²SCAN+rVV10": 1.48, "HSE06-D3(BJ)": 1.82}, "dipole_e_Å": -0.07}, {"state": "the path's start", "is": "a minimum", "energy_eV": -0.25, "lengths_Å": {"Ge46–F75": 3.97, "Ge40–H76": 3.87, "F75–H76": 0.94, "Ge46–Ge40": 2.46}}, {"state": "the saddle", "is": "a saddle", "energy_eV": 1.64, "lengths_Å": {"Ge46–F75": 2.05, "Ge40–H76": 1.75, "F75–H76": 1.17, "Ge46–Ge40": 3.16}, "angles_deg": {"H76–F75–Ge46": 77, "Ge40–Ge46–F75": 64, "F75–H76–Ge40": 176, "Ge46–Ge40–H76": 39}, "imaginary_wavenumber_per_cm": 695, "stiff_vibrations_per_cm": [1563, 2037, 2041, 3490, 3584], "bonded_neighbours_Å": {"Ge40": "H76 1.75, Ge50 2.42, Ge31 2.43, Ge49 2.44", "Ge46": "N72 1.85, F75 2.05, Ge39 2.42, Ge37 2.44", "F75": "H76 1.17, Ge46 2.05", "H76": "F75 1.17, Ge40 1.75"}, "loewdin_charges_e": {"Ge40": -0.15, "Ge46": 0.7, "F75": -0.44, "H76": 0.26, "mean of all atoms": 0.03}, "gap_eV": {"r²SCAN+rVV10": 1.43, "HSE06-D3(BJ)": 1.78}, "dipole_e_Å": 0.05}, {"state": "the path's end", "is": "a minimum", "energy_eV": 0.38, "lengths_Å": {"Ge46–F75": 1.78, "Ge40–H76": 1.54, "F75–H76": 2.39, "Ge46–Ge40": 3.46}, "stiff_vibrations_per_cm": [1560, 2047, 2060, 2064, 3477, 3566], "bonded_neighbours_Å": {"Ge40": "H76 1.54, Ge31 2.39, Ge50 2.41, Ge49 2.41", "Ge46": "F75 1.78, N72 1.85, Ge39 2.46, Ge37 2.46", "F75": "Ge46 1.78", "H76": "Ge40 1.54"}, "loewdin_charges_e": {"Ge40": 0.14, "Ge46": 0.86, "F75": -0.51, "H76": -0.07, "mean of all atoms": 0.03}, "gap_eV": {"r²SCAN+rVV10": 1.55, "HSE06-D3(BJ)": 1.89}, "dipole_e_Å": 0.04}]}, "structures": {"about": "Positions in Å of the reacting groups and the atoms that hold them, with the vacuum along +z. The minima and saddles are r²SCAN+rVV10's. The slab is periodic in its plane, so two bonded atoms may be printed a cell apart.", "the path's start": "Ge31 6.00 8.08 11.62; Ge37 1.99 8.08 14.03; Ge39 4.00 4.61 14.06; Ge40 5.97 8.08 14.07; Ge46 3.96 6.91 14.86; Ge49 8.01 6.93 14.78; Ge50 6.01 10.39 14.84; N72 3.72 6.82 16.69; F75 6.41 5.76 17.77; H76 7.07 6.19 17.27", "the saddle": "Ge31 5.98 8.06 11.61; Ge37 1.95 8.14 14.09; Ge39 3.98 4.50 14.07; Ge40 5.96 8.06 14.04; Ge46 3.44 6.56 15.22; Ge49 8.04 7.01 14.77; Ge50 6.03 10.35 14.79; N72 2.41 6.05 16.67; F75 4.99 6.86 16.52; H76 5.40 7.30 15.51", "the path's end": "Ge31 6.09 8.13 11.48; Ge37 1.90 8.06 14.16; Ge39 3.94 4.53 14.16; Ge40 6.06 8.11 13.88; Ge46 3.39 6.57 15.43; Ge49 7.93 6.90 14.81; Ge50 5.94 10.33 14.81; N72 2.32 5.97 16.82; F75 4.73 7.31 16.34; H76 4.74 7.34 13.94"}, "notes_on_the_results": {"doubts": ["The path's start lies 0.42 eV above the adsorbed complex. No path up to it was converged, so a higher saddle may lie there.", "Another proposed path, which might be lower, came to nothing in DFT. A fragment took another site first."]}, "run_times": ["relaxations with the learned potential PET-MAD and D3(BJ) (74 atoms): 60 s on 8 vCPUs (AMD EPYC).", "r²SCAN+rVV10 relaxation, with the learned potential PET-MAD choosing the steps, 8 runs (74 to 76 atoms): 67 to 159 s each on 16 vCPUs (AMD EPYC, AMD EPYC 9755, Intel Xeon).", "r²SCAN+rVV10 single point, with a search for lower electronic states, 11 runs (74 to 76 atoms): 112 to 480 s each on 16 vCPUs (AMD EPYC, AMD EPYC 9755, Intel Xeon, Intel Xeon Platinum 8488C).", "search for the step's paths with the learned potential PET-MAD and D3(BJ) (76 atoms): 1,833 s on 16 vCPUs (AMD EPYC).", "starts for a second search with the learned potential PET-MAD and D3(BJ) (76 atoms): 251 s on 8 vCPUs (AMD EPYC).", "searches for saddles and their ends with a learned potential, and not DFT (76 atoms): 14 s on one shared H100.", "single points on a second search's paths with the learned potential PET-MAD and D3(BJ) (76 atoms): 52 s on 4 vCPUs (AMD EPYC).", "r²SCAN+rVV10 relaxation of a molecule in the DFT code, with the learned potential PET-MAD choosing the steps (2 atoms): 11 s on 8 vCPUs (AMD EPYC).", "r²SCAN+rVV10 single point of a molecule in the DFT code, with a search for lower electronic states (2 atoms): 17 s on 8 vCPUs (AMD EPYC).", "r²SCAN+rVV10 search for saddles and their ends in the DFT code, with the learned potential PET-MAD choosing the steps (76 atoms): 1,652 s on 16 vCPUs (AMD EPYC).", "rev-vdW-DF2 single point, with a search for lower electronic states, 2 runs (74 to 76 atoms): 150 to 163 s each on 16 vCPUs (AMD EPYC 9755, Intel Xeon).", "RPBE single point, with a search for lower electronic states, 2 runs (74 to 76 atoms): 143 to 246 s each on 16 vCPUs (AMD EPYC 9755, Intel Xeon).", "HSE06-D3(BJ) single point, with a search for lower electronic states (76 atoms): 24 s on one H100.", "ωB97M-V single point, with a search for lower electronic states (76 atoms): 60 s on one H100.", "rev-vdW-DF2 single point of a molecule in the DFT code, with a search for lower electronic states (2 atoms): 9 s on 8 vCPUs (AMD EPYC).", "RPBE single point of a molecule in the DFT code, with a search for lower electronic states (2 atoms): 6 s on 8 vCPUs (AMD EPYC).", "HSE06-D3(BJ) single point of a molecule in the DFT code, with a search for lower electronic states (2 atoms): 12 s on 8 vCPUs (AMD EPYC).", "ωB97M-V single point of a molecule in the DFT code, with a search for lower electronic states (2 atoms): 30 s on 8 vCPUs (AMD EPYC).", "HSE06-D3(BJ) single point, with a search for lower electronic states (74 atoms): 1,128 s on 16 vCPUs (AMD EPYC).", "ωB97M-V single point, with a search for lower electronic states (74 atoms): 2,724 s on 16 vCPUs (AMD EPYC).", "rev-vdW-DF2 single points on 3 structures in the DFT code, with a search for lower electronic states (76 atoms): 350 s on 16 vCPUs (Intel Xeon).", "RPBE single points on 3 structures in the DFT code, with a search for lower electronic states (76 atoms): 284 s on 16 vCPUs (AMD EPYC).", "HSE06-D3(BJ) single points on 3 structures in the DFT code, with a search for lower electronic states (76 atoms): 2,391 s on 16 vCPUs (AMD EPYC).", "ωB97M-V single points on 3 structures in the DFT code, with a search for lower electronic states (76 atoms): 6,869 s on 16 vCPUs (AMD EPYC).", "r²SCAN+rVV10 force constants by finite differences in the DFT code, 4 runs (74 to 76 atoms): 1,119 to 2,647 s each on 16 vCPUs (AMD EPYC, Intel Xeon).", "r²SCAN+rVV10 force constants by finite differences in the DFT code (2 atoms): 25 s on 8 vCPUs (AMD EPYC).", "search for adsorbed complexes with the learned potential PET-MAD and D3(BJ) (76 atoms): 216 s on 16 vCPUs (AMD EPYC)."]}